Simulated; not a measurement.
{"formula": "MgZnSe2", "space_group": "P-4m2", "property": "a dopant's or impurity's charge states, levels and formation energy", "of": {"defect": "Au on Mg's site"}, "series": ["Guests on Mg's site in MgZnSe2 (P-4m2)", "Au on Mg's site in different crystals"], "results": {"r²SCAN+rVV10": {"method": {"name": "r²SCAN+rVV10 supercell at one k-point, searched from several starting structures in PBEsol, corrected for its size, and set against HSE06's band edges, with the energies of the states that are stable or nearly so from a larger supercell of 96 atoms", "program": "VASP 6.6.1 for the supercells and the alignment of the band edges, and our DFT code for the host's permittivities, gap in HSE06 and competing phases, with our own scripts for the search, the relaxations and the size correction", "known_error": "As it's run here, against 33 measured levels of 4d and 5d metals on a site (21 in Si or Ge), this method was 0.18 eV off on average, or 14% of the gap (35% at worst), and mostly too high, where guessing mid-gap is 26% off. Any that it didn't find in the gap (5) count as at its edge. That passed our mark. As it's run here, 23 levels of single acceptors were 0.20 eV from measured ones on average, or 48% of their mean depth, and mostly too deep. It gave no value for 1 more, which may be the harder ones. The tests of the method as it's run here weren't blind: the calculation, and our rules for which values count, were refined after results on those cases had been seen, though nothing was fitted to them. With earlier builds and no larger supercell, a blind test missed our pass mark on 15 acceptors, whose depths were 0.20 eV from measured ones on average (75% of the mean depth), and mostly too large. Localised holes have come out as much as 0.8 eV too deep, which for Zn in Ga₂O₃ was 108% of the measured depth. Formation energies were checked only for 8 interstitial 3d metals in Si, and were 0.43 eV (16%) from measured ones on average, and mostly too low.", "formation_energies": "They are VASP's, all raised by 0.03 eV, which is our DFT code's difference from it on single points at a charge of −1, each with its own elements. That is because VASP's PAW files here are lighter."}, "values": {"host_band_gap_in_HSE06_eV": 2.94, "stable_charges": [0, -1], "further_charges_may_be_stable": true, "transition_levels": [{"charges": "0/-1", "rests_on": "the carrier's orbital in the distorted cell without it, which avoids self-interaction", "above_valence_band_eV": 1.44, "below_conduction_band_eV": 1.5, "kind": "hole localised at the defect"}], "formation_energy_with_fermi_level_at_valence_band_top_eV": {"0": 1.04, "-1": 2.48}, "formation_energy_with_fermi_level_in_mid_gap_eV": 1.01, "growth_for_these_energies": {"favours_the_defect": "most", "chemical_potentials_from_elements_at_0_K_eV": {"Au": 0.0, "Mg": -2.77}, "in_equilibrium_with": ["the phases into which the crystal would decompose, in its place", "solid AuSe from the Materials Project", "solid MgSe from the Materials Project"]}, "unpaired_electrons": {"0": 1, "-1": 0}, "capture_of_a_carrier": {"charge_before": 0, "captures": "electron", "zero_phonon_line_eV": 1.5, "relaxation_energy_eV": 0.25, "mean_phonon_energy_meV": 28, "huang_rhys_factor": 8.9, "classical_barrier_to_nonradiative_capture_eV": 1.6, "emission_peak_if_radiative_eV": 1.25, "emission_width_at_300_K_eV": 0.28}}, "bader_charges": {"method": "Bader's partition of r²SCAN+rVV10's density in our DFT code, on VASP's structures and spins, in units of e. They are usually much smaller than formal charges.", "by_the_cell's_charge": {"−1": {"guest": -0.01, "atom_that_it_replaces": 1.65, "nearest_neighbours": [{"element": "Se", "count": 4, "mean_charge": -0.97, "in_the_perfect_crystal": -1.25}]}}}, "second_code": {"method": "Our DFT code repeated the stable states in r²SCAN+rVV10 as single points on VASP's structures and spins, with its own PAW files and its own energies of the elements. It then searched each for a lower electronic state, with the spin free and the atoms held. The structures, the band edges, any change in a larger supercell and any hydrogen-like estimate are taken from the first calculation, so those aren't checked. For a localised carrier only the closed shell at its structure was repeated, since its energy is taken from that.", "levels_above_valence_band": {"(0/−1)": {"VASP_eV": 1.44, "dft_eV": 1.44, "difference_as_percent_of_the_gap": -0.2}}, "formation_energy_from_the_elements_in_mid_gap": {"VASP_eV": 3.75, "dft_eV": 3.78, "difference_as_percent": 0.7}, "search_by_charge": {"−1": "It found no state more than 0.05 eV lower."}}}, "HSE06": {"method": {"name": "HSE06 supercell at one k-point, with the atoms relaxed from where r²SCAN+rVV10 left them after a search in PBEsol, and corrected for its size, with r²SCAN+rVV10's changes of energy in a larger supercell of 96 atoms", "program": "Our DFT code, after the semilocal runs in VASP 6.6.1, with our own scripts for the search, the relaxations and the size correction", "known_error": "As it's run here, against 33 measured levels of 4d and 5d metals on a site (21 in Si or Ge), this method was 0.12 eV off on average, or 10% of the gap (32% at worst), and mostly too high, where guessing mid-gap is 26% off. Any that it didn't find in the gap (6) count as at its edge. That passed our mark. As it's run here, 22 levels of single acceptors were 0.12 eV from measured ones on average, or 29% of their mean depth. It gave no value for 2 more, which may be the harder ones. The tests of the method as it's run here weren't blind: the calculation, and our rules for which values count, were refined after results on those cases had been seen, though nothing was fitted to them. It usually binds a localised hole less deeply than the study in r²SCAN does."}, "values": {"host_band_gap_eV": 2.94, "stable_charges": [1, 0, -1], "further_charges_may_be_stable": true, "transition_levels": [{"charges": "+1/0", "above_valence_band_eV": 0.39, "below_conduction_band_eV": 2.55}, {"charges": "0/-1", "above_valence_band_eV": 1.1, "below_conduction_band_eV": 1.84}], "capture_of_a_carrier": {"charge_before": 0, "captures": "electron", "zero_phonon_line_eV": 1.84, "relaxation_energy_eV": 0.26, "mean_phonon_energy_meV": 28, "huang_rhys_factor": 9.4, "classical_barrier_to_nonradiative_capture_eV": 2.4, "emission_peak_if_radiative_eV": 1.58, "emission_width_at_300_K_eV": 0.29}}}, "DD-RSH-CAM": {"method": {"name": "DD-RSH-CAM supercell at one k-point, with the atoms relaxed from where r²SCAN+rVV10 left them after a search in PBEsol, and corrected for its size, with r²SCAN+rVV10's changes of energy in a larger supercell of 96 atoms", "program": "Our DFT code, after the semilocal runs in VASP 6.6.1, with our own scripts for the search, the relaxations and the size correction", "known_error": "As it's run here, against 31 measured levels of 4d and 5d metals on a site (21 in Si or Ge), this method was 0.17 eV off on average, or 13% of the gap (32% at worst), and mostly too high, where guessing mid-gap is 25% off. Any that it didn't find in the gap (6) count as at its edge. That passed our mark. It gave no value for 2 more. As it's run here, 20 levels of single acceptors were 0.53 eV from measured ones on average, or 122% of their mean depth, and mostly too deep. We count that as a miss. It gave no value for 4 more, which may be the harder ones. The tests of the method as it's run here weren't blind: the calculation, and our rules for which values count, were refined after results on those cases had been seen, though nothing was fitted to them. Localised holes have come out over 1 eV too deep, which for Li in MgO is over 150% of the measured depth."}, "values": {"host_band_gap_eV": 3.75, "stable_charges": [1, 0, -1], "further_charges_may_be_stable": true, "transition_levels": [{"charges": "+1/0", "above_valence_band_eV": 0.67, "below_conduction_band_eV": 3.08}, {"charges": "0/-1", "above_valence_band_eV": 1.39, "below_conduction_band_eV": 2.36}], "capture_of_a_carrier": {"charge_before": 0, "captures": "electron", "zero_phonon_line_eV": 2.36, "relaxation_energy_eV": 0.28, "mean_phonon_energy_meV": 28, "huang_rhys_factor": 9.9, "classical_barrier_to_nonradiative_capture_eV": 3.89, "emission_peak_if_radiative_eV": 2.08, "emission_width_at_300_K_eV": 0.3}}}}, "agreement": "The functionals r²SCAN+rVV10, HSE06 and DD-RSH-CAM agree that this defect can turn negative (an acceptor level), but not on whether it can also turn positive (a donor level): in r²SCAN+rVV10 it is stable at a charge of 0 and −1; in HSE06 and DD-RSH-CAM at +1, 0 and −1. A level counts here however deep it is, and needn't dope the crystal. In r²SCAN+rVV10 a state at a disputed charge isn't counted, so that difference may not be real. Further charges may be stable in each. Of the levels that can be compared, (0/−1) differs most: r²SCAN+rVV10, HSE06 and DD-RSH-CAM put it 49%, 37% and 37% of the way up their gaps, and differ by 12% of the gap. These results aren't independent: the hybrids start from r²SCAN+rVV10's structures and spins, or from each other's, and try no other charge, and r²SCAN+rVV10 takes HSE06's band edges.", "formation_energy_from_the_elements_in_mid_gap": {"about": "The guest comes from its element at 0 K, and any atom that it replaces returns to its own, so no compound limits their chemical potentials. The Fermi level is in the middle of HSE06's gap, and each method has its own lowest charge there. The elements have r²SCAN's structures and magnetic orders in each method, but for weak moments and moves worth under 0.05 eV, and any change that r²SCAN found in a larger supercell is added in each. Unless it's noted otherwise, the r²SCAN and rev-vdW-DF2 values are VASP's, shifted by our DFT code's difference from it on single points in r²SCAN. The HSE06 value comes from the same code and supercells as its levels, with no dispersion forces. The rev-vdW-DF2 value comes from single points in VASP on r²SCAN's structures and spins, at each charge within 0.5 eV of the lowest in r²SCAN. HSE06's and rev-vdW-DF2's formation energies haven't been checked against measurements.", "r²SCAN+rVV10": {"program": "VASP, shifted towards our DFT code", "charge": -1, "energy_eV": 3.78}, "HSE06": {"program": "our DFT code", "charge": -1, "energy_eV": 3.47, "by_charge_with_fermi_level_at_valence_band_top_eV": {"+1": 3.45, "0": 3.84, "−1": 4.94}}, "rev-vdW-DF2": {"program": "VASP, shifted towards our DFT code", "charge": -1, "energy_eV": 3.53}, "agreement": {"on_the_sign": "they agree", "spread_eV": 0.31, "spread_as_percent_of_the_mean_size": 9}}, "explaining_quantities": {"about": "These are for the first supercell, and the charges that came out stable, except those whose energy is only an estimate. Each functional relaxes from the last one's structure, and stops once it's predicted to gain under 8 meV more (16 in r²SCAN, after its first step), so distances may be a few hundredths of an Å off its own minimum, or still the last one's. One k-point can split bonds that should be equal, by as much as 6% for a soft centre in a narrow gap, and so a splitting of that size doesn't show a real distortion. A guest's move off its site may be false too. Orbitals are Kohn–Sham ones at the supercell's one k-point, which misses the band edges, and count from that functional's own valence-band top with no correction for the cell's charge, so they aren't transition levels. The nearest atoms needn't all be bonded.", "host_band_edges_on_r²SCAN+rVV10's_structure_with_the_mean_potentials_aligned": {"r²SCAN+rVV10": {"valence_band_top_eV": 0.0, "conduction_band_bottom_eV": 2.42}, "HSE06": {"valence_band_top_eV": -0.35, "conduction_band_bottom_eV": 2.6}}, "host_static_permittivity_in_r²SCAN_principal_values": [7.8, 8.1, 8.1], "r²SCAN+rVV10": {"moments_and_shares": "within VASP's atomic spheres", "nearest_atoms_of_the_replaced_atom_Å": {"Se": [2.55, 2.55, 2.55, 2.55]}, "by_charge": {"0": {"nearest_atoms_Å": {"Se": [2.55, 2.56, 2.59, 2.62]}, "guest_off_its_site_Å": 0.04, "largest_move_of_a_host_atom_Å": 0.12, "percent_of_the_trapped_carrier_on_the_guest": 44}, "-1": {"nearest_atoms_Å": {"Se": [2.6, 2.61, 2.61, 2.63]}, "guest_off_its_site_Å": 0.04, "largest_move_of_a_host_atom_Å": 0.09, "the_cell's_moment_μB": 0, "highest_filled_orbital": {"eV": 0.85, "percent_on_the_guest": 43}, "lowest_empty_orbital": {"eV": 3.45, "percent_on_the_guest": 2}}}}, "HSE06": {"moments_and_shares": "Hirshfeld's and Voronoi's, in our DFT code", "nearest_atoms_of_the_replaced_atom_Å": {"Se": [2.54, 2.54, 2.54, 2.54]}, "by_charge": {"+1": {"nearest_atoms_Å": {"Se": [2.52, 2.53, 2.54, 2.54]}, "guest_off_its_site_Å": 0.03, "largest_move_of_a_host_atom_Å": 0.14, "the_cell's_moment_μB": 2, "moment_on_the_guest_μB": 0.47, "highest_filled_orbital": {"eV": -0.1, "percent_on_the_guest": 13}, "lowest_empty_orbital": {"eV": 0.81, "percent_on_the_guest": 24}}, "0": {"no_atom_moved_in_this_functional": true, "nearest_atoms_Å": {"Se": [2.55, 2.55, 2.59, 2.62]}, "guest_off_its_site_Å": 0.04, "largest_move_of_a_host_atom_Å": 0.12, "the_cell's_moment_μB": 1, "moment_on_the_guest_μB": 0.3, "highest_filled_orbital": {"eV": 0.33, "percent_on_the_guest": 21}, "lowest_empty_orbital": {"eV": 1.14, "percent_on_the_guest": 30}}, "-1": {"nearest_atoms_Å": {"Se": [2.57, 2.58, 2.58, 2.6]}, "guest_off_its_site_Å": 0.04, "largest_move_of_a_host_atom_Å": 0.08, "the_cell's_moment_μB": 0, "highest_filled_orbital": {"eV": 0.78, "percent_on_the_guest": 29}, "lowest_empty_orbital": {"eV": 4.04, "percent_on_the_guest": 2}}}}, "DD-RSH-CAM": {"moments_and_shares": "Hirshfeld's and Voronoi's, in our DFT code", "nearest_atoms_of_the_replaced_atom_Å": {"Se": [2.54, 2.54, 2.54, 2.54]}, "by_charge": {"+1": {"nearest_atoms_Å": {"Se": [2.52, 2.54, 2.55, 2.55]}, "guest_off_its_site_Å": 0.04, "largest_move_of_a_host_atom_Å": 0.14, "the_cell's_moment_μB": 2, "moment_on_the_guest_μB": 0.45, "highest_filled_orbital": {"eV": -0.11, "percent_on_the_guest": 14}, "lowest_empty_orbital": {"eV": 1.41, "percent_on_the_guest": 23}}, "0": {"no_atom_moved_in_this_functional": true, "nearest_atoms_Å": {"Se": [2.54, 2.55, 2.58, 2.61]}, "guest_off_its_site_Å": 0.04, "largest_move_of_a_host_atom_Å": 0.12, "the_cell's_moment_μB": 1, "moment_on_the_guest_μB": 0.3, "highest_filled_orbital": {"eV": 0.32, "percent_on_the_guest": 18}, "lowest_empty_orbital": {"eV": 1.76, "percent_on_the_guest": 29}}, "-1": {"no_atom_moved_in_this_functional": true, "nearest_atoms_Å": {"Se": [2.59, 2.6, 2.6, 2.62]}, "guest_off_its_site_Å": 0.04, "largest_move_of_a_host_atom_Å": 0.09, "the_cell's_moment_μB": 0, "highest_filled_orbital": {"eV": 0.75, "percent_on_the_guest": 24}, "lowest_empty_orbital": {"eV": 4.87, "percent_on_the_guest": 2}}}}}, "structure": {"host": {"relaxed_in": "r²SCAN+rVV10", "relaxed_by": "our DFT code", "cell": {"a": 4.081, "c": 5.816}, "sites": [["Mg", "1a", 0, 0, 0], ["Zn", "1c", 0.5, 0.5, 0.5], ["Se", "2g", 0, 0.5, 0.2628]], "starting_structure": "an ordered model of a disordered alloy, made by putting other elements into a structure from the Materials Project or the Crystallography Open Database and relaxing it with the learned potential PET-OMat"}, "defect_in_r²SCAN+rVV10": {"supercell_vectors_Å": [[-4.081, -8.161, -5.816], [4.081, -8.161, 5.816], [-8.161, 4.081, 5.816]], "the_16_nearest_atoms_from_the_guest_by_charge_Å": {"0": [["Se", 0.07, 1.97, 1.62], ["Se", 0.02, -1.98, 1.62], ["Se", -2.05, -0.04, -1.59], ["Se", 2.1, 0.02, -1.56], ["Mg", 0.04, 3.98, -0.02], ["Mg", 0.03, -4.0, 0.0], ["Mg", -4.02, -0.02, 0.0], ["Zn", -2.0, 2.01, -2.92], ["Mg", 4.09, 0.0, 0.0], ["Zn", -2.02, 2.01, 2.94], ["Zn", 2.08, -2.02, -2.91], ["Zn", -2.01, -2.07, -2.95], ["Zn", -2.04, -2.04, 2.96], ["Zn", 2.1, 2.03, -2.94], ["Zn", 2.1, -2.02, 2.95], ["Zn", 2.13, 2.02, 2.96]], "-1": [["Se", -2.08, -0.03, -1.57], ["Se", 2.09, -0.03, -1.56], ["Se", 0.02, 2.05, 1.62], ["Se", 0.02, -2.08, 1.61], ["Mg", 0.02, 3.99, 0.03], ["Mg", -4.03, -0.04, 0.02], ["Mg", 0.01, -4.04, 0.04], ["Mg", 4.05, -0.02, 0.03], ["Zn", -2.05, 1.99, -2.89], ["Zn", 2.06, 1.99, -2.9], ["Zn", -2.0, 2.03, 2.94], ["Zn", -2.05, -2.05, -2.9], ["Zn", 2.07, -2.05, -2.89], ["Zn", -1.99, -2.08, 2.95], ["Zn", 2.04, 2.04, 2.95], ["Zn", 2.03, -2.08, 2.96]]}}}, "notes": {"on all the methods": ["Charges from +3 to −1 were calculated, in a supercell of 48 atoms whose images lie 10.8 Å apart. There, at one mean-value k-point, away from Γ, VASP relaxed 36 defect structures with PBEsol, and then, with r²SCAN+rVV10, the best at each charge that the defect held. A relaxation stops, often at its first step in the second functional, once it is predicted to gain under 4 meV more in the first or 8 meV in the second (16 after its first step), and that gain is counted. One that runs out of steps may have up to 50 meV left. The size correction (after Kumagai and Oba) uses a static permittivity of 7.8 to 8.1 by axis. Of the structures in PBEsol, 16 began from random distortions, at charges of +2, +1, 0 and −1. Where PBEsol left other forms near the best there, the lowest few were relaxed in r²SCAN+rVV10 too. Last, two in PBEsol began from the best structure of a nearby charge. That stage found no clearly lower state that is counted. Since the first supercell's size can decide between close structures, two more of them, at a charge of −1, were relaxed in r²SCAN+rVV10 in a larger one too. No clearly lower state came of that.", "Only the nearest neighbours are listed, so longer bonds may be left out.", "Every value leaves out spin–orbit coupling, which in r²SCAN+rVV10 narrows the host's gap by 0.12 eV (5%). It is strong in the 5d shell of Au, so any level or spin that involves that shell is less sure.", "The host was relaxed with its symmetry kept. On a coarser k-mesh that both codes took, VASP's gap with the supercell's PAW files differs from our DFT code's in HSE06 by −0.015 eV (−0.5%), and in DD-RSH-CAM by −0.023 eV (−0.6%).", "DD-RSH-CAM's share of exact exchange comes from the electronic permittivity in r²SCAN, and wasn't made self-consistent. Fitted to the screening in the random-phase approximation on r²SCAN's bands, its inverse range is 1.19 Å⁻¹.", "The search can still miss a lower structure. In 91 settled defects of a random sample, twelve further random starting structures at each charge that they held lowered the least energy at some Fermi level by over 0.1 eV in 11, in r²SCAN's first supercell. The median of those falls was 0.4 eV (17% of the gap), and the largest 1.9 eV. Counting unstable charges too, 27 of 424 states fell by over 0.1 eV. This record's values include no such further random structures.", "To scale any error here, 0.1 eV is 3.4% of this crystal's gap in HSE06. The tests and other runs of ours that the methods' notes cite mostly used earlier builds of the programs."], "on r²SCAN+rVV10": ["Aligned by the mean electrostatic potential, HSE06's valence-band top lies 0.35 eV below r²SCAN+rVV10's, and its conduction-band bottom 0.18 eV above r²SCAN+rVV10's, whose gap is 2.42 eV with the supercell's settings. Unless it is said below, a deep level stays put while those edges move, so its depth changes by that edge's shift.", "With r²SCAN+rVV10, VASP also relaxed the states that are stable or nearly so in a larger supercell, of 96 atoms whose images lie 14.2 Å apart, and corrected them likewise. That changed their energies by +0.02 eV at 0, +0.04 eV at 0 with the hole trapped and −0.01 eV at −1. The results include those changes, while the structures and the relaxation that follows a capture are the first cell's. Any other charge takes the change of the nearest one that was repeated without a trapped carrier. Counting from the valence-band top, the first cell alone gave (0/−1) at 1.50 eV.", "At the level (0/−1) the hole is localised on and around one Au (one with 4 Se neighbours). Its energy is taken from the orbital that it empties, in the distorted cell with that orbital filled, since r²SCAN would spread it out, and moves with the valence-band top from r²SCAN to HSE06. It isn't known whether the defect can turn positive, since no starting structure put a second hole into the first one's distortion.", "At a charge of −1, it has 4 Se at 2.60 to 2.63 Å, where Mg had 4 Se at 2.55 Å. At a charge of 0 the defect has the localised hole. 44% of its orbital is on one Au, with 35% in all on two Se nearby. The Au's 4 bonds to Se, of 2.60 to 2.63 Å, change by between −0.07 and +0.01 Å.", "These energies put the crystal 29 meV per atom above its competing phases of other formulas, which is within the functional's error, so it is taken as level with them, which narrows the chemical potentials' range or fixes them.", "At a charge of 0 the defect can capture an electron from the conduction-band bottom, which frees 1.50 eV. The atoms then move, by 2.1 amu^½ Å in mass-weighted distance, and give 0.25 eV to phonons, so the emission peaks at 1.25 eV. Of that relaxation, 0.11 eV is the correction for the cell's size, mostly for the ions' polarisation beyond it. The motion and its forces are only those within the cell. By the forces that set off that motion, the phonons' mean energy is 28 meV, and so the Huang–Rhys factor is 8.9. That makes the band 0.19 eV wide at half its height in the cold, and 0.28 eV at 300 K. The two states' parabolas cross 1.6 eV up, which is the classical barrier to capture without light. Any error in HSE06's gap passes into these energies. Stiff modes rule the phonons' mean energy, so the Huang–Rhys factor is a lower bound. This isn't the light of a transition within Au's own d or f shells, which wasn't calculated. In our tests of an earlier version of this method in GaN, emission peaks were 0.15 to 0.9 eV too low, or 4 to 26% of its gap.", "Where Au has a partly filled d or f shell, its levels are less sure, since r²SCAN misplaces such a shell. At a charge of +1, r²SCAN+rVV10's own state would be stable. It is left out, since this method can't put a further hole's energy on the same footing as the trapped first one's, so the defect may well turn positive.", "These further numbers aren't settled. A state at a charge of +1 isn't counted, since this method can't put a further, loosely held hole on the same footing as the trapped first one. If it is counted, then by r²SCAN+rVV10's own states, at +3, +2, +1, 0 and −1, without the trapped one, (+1/0) lies 0.52 eV above the valence-band top.", "With the Fermi level less than 0.46 eV below the conduction-band bottom its energy is below zero, so it would form until it had pushed the Fermi level back.", "HSE06 often makes so wide a gap too narrow, by a few tenths of an eV or, in the widest, by over 2 eV, so levels may lie further from one edge or both than is given, and one just inside the true gap may be missed. The edges' error also passes into the formation energies of charged states, and of those with a shallow or localised carrier.", "The chemical potentials rest on energies at 0 K in r²SCAN+rVV10, by our DFT code, of the elements, the host and any competing phases, each relaxed within its symmetry and searched for lower magnetic states in small cells. Those phases were picked from lists of known and predicted crystals by earlier calculations and learned potentials' estimates, so one may have been missed. Unmeasured cells that seem to be only the host with a little of the guest weren't counted.", "The formation energy depends only on the difference between the two chemical potentials, and other pairs may give the same."], "on HSE06": ["Our DFT code then relaxed the perfect cell and six of the defect's structures in HSE06, on the same lattice but without dispersion forces. The perfect cell's atoms moved by up to 0.01 Å, which gained 0.00 eV, and the defect's structures were given the same moves beforehand. The valence-band top and the gap of 2.94 eV are HSE06's by our DFT code for the crystal's own cell, whose atoms were relaxed likewise, but on a k-mesh and with its symmetry kept. That hardly changed the gap.", "At each structure's end our DFT code searched for a lower electronic state, with the net spin free. The atoms were held in that search, so it can miss a state that is lower only once they have moved. For the states that count it found none more than 0.03 eV lower.", "With r²SCAN+rVV10, VASP also relaxed the states that are stable or nearly so in a larger supercell, of 96 atoms whose images lie 14.2 Å apart, and corrected them likewise. That changed their energies by +0.04 eV at 0 and −0.01 eV at −1. HSE06 wasn't run in that cell, and its energies at those charges are given the same changes. Any other charge takes the change of the nearest one that was repeated without a trapped carrier. Where its own hole is spread and not trapped, that state takes the change of the one without it.", "As the Fermi level rises through the gap, the defect's charge goes from +1 to 0, then −1. (+1/0) lies 0.39 eV above the valence-band top and 2.55 eV below the conduction-band bottom. (0/−1) lies 1.10 eV above the valence-band top and 1.84 eV below the conduction-band bottom.", "Counting from the valence-band top, the study from r²SCAN+rVV10's energies, in the same gap, has (0/−1) at 1.44 eV. That study's energy at a charge of 0 isn't plain r²SCAN's, whose self-interaction tends to spread a carrier. The trapped hole's energy is taken from its orbital, as calculated in the same structure without that carrier.", "At a charge of +1, with two unpaired electrons and 77% of the atoms' spin on one Au and four Se, it has 4 Se at 2.53 Å, where Mg had 4 Se at 2.55 Å. At a charge of 0, with one unpaired electron and 75% of the atoms' spin on one Au and two Se, it has 4 Se at 2.55 to 2.62 Å, where Mg had 4 Se at 2.55 Å. At a charge of −1, it has 4 Se at 2.57 to 2.60 Å, where Mg had 4 Se at 2.55 Å.", "The defect's own relaxation in HSE06 gained 0.04 eV at +3, 0.03 eV at +2, 0.01 eV at +1, 0.00 eV at 0 and 0.01 eV at −1. With self-interaction taken out, the study in r²SCAN traps a hole 1.44 eV from the valence-band top, at a charge of 0. Methods can differ by half an eV or more on such a carrier, even on one structure.", "At a charge of 0 the defect can capture an electron from the conduction-band bottom, which frees 1.84 eV. The atoms then move, by 2.1 amu^½ Å in mass-weighted distance, and give 0.26 eV to phonons, so the emission peaks at 1.58 eV. Of that relaxation, 0.12 eV is the correction for the cell's size, mostly for the ions' polarisation beyond it. The motion and its forces are only those within the cell. By the forces that set off that motion, the phonons' mean energy is 28 meV, and so the Huang–Rhys factor is 9.4. That makes the band 0.20 eV wide at half its height in the cold, and 0.29 eV at 300 K. The two states' parabolas cross 2.4 eV up, which is the classical barrier to capture without light. Any error in HSE06's gap passes into these energies. Stiff modes rule the phonons' mean energy, so the Huang–Rhys factor is a lower bound. This isn't the light of a transition within Au's own d or f shells, which wasn't calculated. This hybrid's light, as it's calculated here, wasn't checked against measurement.", "Where Au has a partly filled d or f shell, its levels are less sure, since its starting structures and spins come from semilocal functionals, and a hybrid too can misplace such a shell.", "No starting structure put a second hole into the first one's distortion, so a state with two may lie lower than any here, which would deepen its level or add one.", "HSE06 often makes so wide a gap too narrow, by a few tenths of an eV or, in the widest, by over 2 eV, so levels may lie further from one edge or both than is given, and one just inside the true gap may be missed."], "on DD-RSH-CAM": ["Our DFT code then relaxed the perfect cell and six of the defect's structures in DD-RSH-CAM, on the same lattice but without dispersion forces. The perfect cell's atoms moved by up to 0.02 Å, which gained 0.04 eV, and the defect's structures were given the same moves beforehand. The valence-band top and the gap of 3.75 eV are DD-RSH-CAM's by our DFT code for the crystal's own cell, whose atoms were relaxed likewise, but on a k-mesh and with its symmetry kept. That widened the gap by 0.01 eV. DD-RSH-CAM's share of exact exchange falls from 100% at short range to 19% at long range, which is the inverse of the crystal's electronic permittivity, and is half way between at 0.4 Å.", "At each structure's end our DFT code searched for a lower electronic state, with the net spin free. The atoms were held in that search, so it can miss a state that is lower only once they have moved. For the states that count it found none more than 0.03 eV lower.", "With r²SCAN+rVV10, VASP also relaxed the states that are stable or nearly so in a larger supercell, of 96 atoms whose images lie 14.2 Å apart, and corrected them likewise. That changed their energies by +0.04 eV at 0 and −0.01 eV at −1. DD-RSH-CAM wasn't run in that cell, and its energies at those charges are given the same changes. Any other charge takes the change of the nearest one that was repeated without a trapped carrier. Where its own hole is spread and not trapped, that state takes the change of the one without it.", "As the Fermi level rises through the gap, the defect's charge goes from +1 to 0, then −1. (+1/0) lies 0.67 eV above the valence-band top and 3.08 eV below the conduction-band bottom. (0/−1) lies 1.39 eV above the valence-band top and 2.36 eV below the conduction-band bottom.", "Counting from the valence-band top, the study from r²SCAN+rVV10's energies, in HSE06's gap of 2.9 eV, has (0/−1) at 1.44 eV. That puts (0/−1) 1.50 eV below HSE06's conduction-band bottom. That study's energy at a charge of 0 isn't plain r²SCAN's, whose self-interaction tends to spread a carrier. The trapped hole's energy is taken from its orbital, as calculated in the same structure without that carrier.", "At a charge of +1, with two unpaired electrons and 81% of the atoms' spin on one Au and four Se, it has 4 Se at 2.52 to 2.55 Å, where Mg had 4 Se at 2.54 Å. At a charge of 0, with one unpaired electron and 78% of the atoms' spin on one Au and two Se, it has 4 Se at 2.54 to 2.61 Å, where Mg had 4 Se at 2.54 Å. At a charge of −1, it has 4 Se at 2.59 to 2.62 Å, where Mg had 4 Se at 2.54 Å.", "The defect's own relaxation in DD-RSH-CAM gained 0.06 eV at +3, 0.04 eV at +2, 0.01 eV at +1, 0.00 eV at 0 and 0.00 eV at −1. With self-interaction taken out, the study in r²SCAN traps a hole 1.44 eV from the valence-band top, at a charge of 0. Methods can differ by half an eV or more on such a carrier, even on one structure.", "At a charge of 0 the defect can capture an electron from the conduction-band bottom, which frees 2.36 eV. The atoms then move, by 2.1 amu^½ Å in mass-weighted distance, and give 0.28 eV to phonons, so the emission peaks at 2.08 eV. Of that relaxation, 0.11 eV is the correction for the cell's size, mostly for the ions' polarisation beyond it. The motion and its forces are only those within the cell. By the forces that set off that motion, the phonons' mean energy is 28 meV, and so the Huang–Rhys factor is 9.9. That makes the band 0.21 eV wide at half its height in the cold, and 0.30 eV at 300 K. The two states' parabolas cross 3.9 eV up, which is the classical barrier to capture without light. Any error in DD-RSH-CAM's gap passes into these energies. Stiff modes rule the phonons' mean energy, so the Huang–Rhys factor is a lower bound. This isn't the light of a transition within Au's own d or f shells, which wasn't calculated. This hybrid's light, as it's calculated here, wasn't checked against measurement.", "Where Au has a partly filled d or f shell, its levels are less sure, since its starting structures and spins come from semilocal functionals, and a hybrid too can misplace such a shell.", "No starting structure put a second hole into the first one's distortion, so a state with two may lie lower than any here, which would deepen its level or add one.", "The search can miss holes that are trapped on separate anions, and the hybrid was given a further start for them only where its notes say so, on one choice of atoms. So a state with several holes may lie lower than any here, by some tenths of an eV or more, which would move or add levels on the valence band's side."]}, "run_times": ["HSE06 single point, with a search for lower states, in our DFT code, 2 runs (48 atoms): 66 to 198 s each on 8 vCPUs (AMD EPYC, Intel Xeon).", "HSE06 relaxation, with a search for lower states, in our DFT code, 7 runs (48 atoms): 113 to 1,180 s each on 8 vCPUs (AMD EPYC, Intel Xeon).", "HSE06 band edges of the host in our DFT code, 2 runs (4 atoms): 7 to 9 s each on 16 vCPUs (AMD EPYC).", "HSE06 relaxation of the host's own cell in our DFT code (4 atoms): 27 s on 8 vCPUs (Intel Xeon).", "DD-RSH-CAM single point, with a search for lower states, in our DFT code, 2 runs (48 atoms): 128 to 247 s each on 8 vCPUs (AMD EPYC).", "DD-RSH-CAM relaxation, with a search for lower states, in our DFT code, 7 runs (48 atoms): 201 to 7,670 s each on 8 vCPUs (AMD EPYC, Intel Xeon).", "DD-RSH-CAM band edges of the host in our DFT code, 2 runs (4 atoms): 10 to 18 s each on 16 vCPUs (AMD EPYC).", "DD-RSH-CAM relaxation of the host's own cell in our DFT code (4 atoms): 16 s on 8 vCPUs (Intel Xeon).", "HSE06 single point of a reference in our DFT code, 2 runs (1 to 2 atoms): 9 to 37 s each on 8 vCPUs (AMD EPYC, Intel Xeon).", "r²SCAN+rVV10 single point, with a search for lower states, in our DFT code, 3 runs (48 atoms): 41 to 57 s each on 8 vCPUs (AMD EPYC).", "r²SCAN+rVV10 single point of a reference in our DFT code, 2 runs (1 to 2 atoms): 4 to 5 s each on 8 vCPUs (AMD EPYC, Intel Xeon)."]}